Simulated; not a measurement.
{"formula": "Cs4AgAuAs2", "space_group": "C2/m", "property": "orbital make-up of the electronic states", "method": {"name": "r²SCAN+rVV10, with Löwdin's projections of the states", "program": "our DFT code", "known_error": "In our tests on 61 crystals, our DFT code and VASP agreed within 0.05 eV on a centre and 1 point on a share nine times in ten, but another choice of orbitals often changes a share by 10 to 60% of itself, and typically moves a centre by 0.1 eV, or by 0.3 for an early metal's d and 0.7 for a metal's p."}, "notes": ["Our DFT code projects the states on free atoms' orbitals, made orthogonal by Löwdin's method, and our own script averages over energy, so counts and shares are approximate.", "A shell's centre is the mean energy of the middle 80% of its filled states, over all its element's atoms, and its marks are the means around their 10% and 90% points. Its count includes its share of the bonds, so a formally empty shell has one too.", "Energies are from the valence-band top, and states are counted down to −12 eV, or −17 for Cs 5p, As 4s and As 4p. A shell may have gaps between its marks, so its centre is a mean and needn't be a level. Weight in a distant band can pull a mark far out, and the centre too.", "The shares of the highest filled and the lowest empty state are means over any states that are degenerate with them. Those within 0.3 eV can differ, since a flatter band nearby can outweigh that state.", "The empty d shell of Cs isn't projected on, so the other atoms' shares take in part of that weight.", "These states are calculated without spin–orbit coupling, which would split Au 5d and Cs 5p."], "caution": "Some of these results are doubtful; see the notes after them.", "structure": {"cell": {"a": 7.983, "b": 11.017, "c": 6.422, "beta": 90.19}, "sites": [["Cs", "8j", 0.1493, 0.329, 0.7481], ["Ag", "2a", 0, 0, 0], ["Au", "2c", 0, 0, 0.5], ["As", "4i", 0.2428, 0, 0.748]], "relaxed_in": "r²SCAN+rVV10", "starting_structure": "a calculated one from the Open Quantum Materials Database"}, "values": {"filled_shells": {"Cs 5p": {"electrons_per_atom": 6.0, "centre_eV": -9.86, "lower_mark_eV": -10.6, "upper_mark_eV": -9.3}, "Ag 4d": {"electrons_per_atom": 9.8, "centre_eV": -4.23, "lower_mark_eV": -4.8, "upper_mark_eV": -3.4}, "Au 5d": {"electrons_per_atom": 9.7, "centre_eV": -3.79, "lower_mark_eV": -4.6, "upper_mark_eV": -3.0}, "As 4s": {"electrons_per_atom": 1.8, "centre_eV": -9.85, "lower_mark_eV": -10.9, "upper_mark_eV": -6.5}, "As 4p": {"electrons_per_atom": 4.5, "centre_eV": -1.38, "lower_mark_eV": -4.3, "upper_mark_eV": -0.3}}, "shares_within_0.3_eV_of_the_valence_band_top_percent": {"As 4p": 75, "Au 5d": 7, "Ag 4d": 3, "the rest": 15}, "shares_within_0.3_eV_of_the_conduction_band_bottom_percent": {"As 4p": 6, "As 4s": 1, "the rest": 92}, "shares_of_the_highest_filled_state_percent": {"As 4p": 76, "Au 5d": 7, "Ag 4d": 3, "the rest": 13}, "shares_of_the_lowest_empty_state_percent": {"As 4p": 6, "As 4s": 2, "the rest": 92}}, "ground_state": {"method": "r²SCAN+rVV10", "program": "our DFT code", "energy_above_hull_meV_per_atom": 0, "magnetic_order": "none"}, "notes_on_the_results": {"notes": ["The highest energy at which Cs 5p holds most of the states is −8.98 eV, and the next band begins 3.95 eV above that.", "The rest of the states lies in shells that aren't named, such as most elements' outer s, or in no orbital, as between the atoms. At the conduction-band bottom it is so large that the named shells are a poor description. Most metals' empty p shells aren't projected on, so their neighbours' counts and shares take in part of that weight.", "The remaining notes are on the crystal's structure and ground state.", "At its size, the gap in r²SCAN+rVV10 is typically 20 to 40% too narrow, by our tests, and can be under half the real one."]}, "run_times": {"this_property": ["Our DFT code, r²SCAN+rVV10 single point with density of states (8 atoms, 4×4×4 k-mesh, 9×9×9 k-mesh for the density of states): 17 s on 16 vCPUs (AMD EPYC)."]}}